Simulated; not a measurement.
{"formula": "CuScAs2O7", "space_group": "C2", "property": "piezoelectric response", "method": {"name": "r²SCAN, from the Berry phases and stresses of strained cells, the Born charges and the vibrations at Γ, at 0 K", "program": "dft", "known_error": "In our tests of r²SCAN on three crystals like wurtzite, d₃₃ was 2 to 20% from the measured one, and a soft crystal's coefficients, or those whose electrons' and atoms' parts largely cancel, can be much further off."}, "notes": ["The coefficients are the independent ones of one domain, in Voigt's notation, with x along a and y in the plane of a and b. e is for a held strain, and d for a free crystal. Both change sign in the inverted crystal.", "The remaining notes are on the crystal's structure and ground state.", "r²SCAN binds monovalent Cu in oxides too weakly against divalent Cu and the metal, by about 0.1 eV for each Cu atom in our test against measurement. So it makes Cu₂O unstable against CuO and Cu, though the real one is stable.", "r²SCAN puts Cu's and Ag's filled d levels too high, so such a compound's gap is typically 0.8 to 1.5 eV too narrow, and can close."], "caution": "Some of these results are doubtful; see the notes after them.", "values": {"largest_longitudinal_e_C_per_m2": 0.82, "largest_longitudinal_d_pC_per_N": null, "largest_shear_d_pC_per_N": null, "size_of_hydrostatic_d_pC_per_N": 1.3, "largest_longitudinal_g_mV_m_per_N": 81.2, "largest_thickness_coupling_k2_percent": 3.7, "largest_shear_thickness_coupling_k2_percent": 14.7, "largest_clamped_film_e31f_C_per_m2": 1.87, "largest_harvesting_figure_GPa": 23.3, "e_C_per_m2": {"e14": -1.08, "e16": -0.37, "e21": 0.14, "e22": 0.14, "e23": 0.32, "e25": 0.29, "e34": 0.86, "e36": 0.66}, "d_pC_per_N": null, "elastic_constants_GPa": {"C11": 162, "C12": 70.4, "C13": 87.1, "C22": 161, "C23": 111, "C33": 194, "C44": 35.0, "C55": 63.5, "C66": 22.8, "C15": -16.6, "C25": 19.4, "C35": 20.9, "C46": -1.7}}, "structure": {"cell": {"a": 6.86, "b": 8.476, "c": 4.922, "beta": 103.93}, "sites": [["Cu", "2a", 0, 0, 0], ["Sc", "2a", 0, 0.6251, 0], ["As", "4c", 0.2104, 0.2865, 0.4104], ["O", "2b", 0, 0.2044, 0.5], ["O", "4c", 0.1155, 0.8075, 0.2853], ["O", "4c", 0.1559, 0.4624, 0.2656], ["O", "4c", 0.246, 0.1485, 0.1795]], "relaxed_in": "r²SCAN", "starting_structure": "a calculated one from the Open Quantum Materials Database"}, "ground_state": {"method": "r²SCAN", "program": "dft", "energy_above_hull_meV_per_atom": 60, "magnetic_order": "none"}, "notes_on_the_results": {"notes": ["Strain coefficients, for a free crystal, as calculated but too unsure to count: d₁₄ = −31.8, d₁₆ = −18.4, d₂₁ = 1.1, d₂₂ = −1.0, d₂₃ = 1.2, d₂₅ = 4.7, d₃₄ = 25.9 and d₃₆ = 30.9 pC/N.", "The longitudinal e is largest in size along (x, y, z) = (−0.04, 0.60, 0.80), at +0.82 C/m². Of that, +0.11 comes from the electrons with the atoms held, and +0.71 from the atoms' shifts, to which the vibration at 41 cm⁻¹ (79% Cu and 11% O, by kinetic energy) gives +0.55.", "A plate's most nearly longitudinal thickness vibration has a coupling k² of up to 3.7%, with the plate's normal along (x, y, z) = (−0.09, 0.65, 0.75). Along it, the static permittivity with the cell held is 12.4, and the stiffness against stretching is 176 GPa. A shear thickness vibration's k² is up to 14.7%, with the normal along (x, y, z) = (−0.09, 0.00, 1.00). Its motion is along (x, y, z) = (0.00, 1.00, 0.00), with an e of 0.89 C/m² in size and a stiffness at zero field of 35.2 GPa. The static permittivity along that normal is 14.5.", "In a film that its substrate holds in the plane, the transverse coefficient e₃₁,f, which is the charge on its faces for a stretch in the plane, is up to 1.87 C/m² in size, with the film's normal along (x, y, z) = (−0.55, 0.40, 0.73). With that normal, e₃₁,f is −1.87 C/m² for a stretch along (x, y, z) = (−0.33, 0.70, −0.63), against +0.67 for one across that. Of the −1.87, −0.15 comes from the electrons with the atoms held, and −1.72 from the atoms' shifts, to which the vibration at 41 cm⁻¹ (79% Cu and 11% O, by kinetic energy) gives −1.52. The harvesting figure e₃₁,f²/ε is up to 23.3 GPa, with the normal along (x, y, z) = (−0.47, −0.47, 0.75), where e₃₁,f is 1.85 C/m² in size and the film's relative permittivity is 16.5.", "The strain coefficients d are too unsure to count one by one, since together they would change by more than a quarter with C₁₁, C₂₂, … C₆₆ each 1 GPa stiffer and the vibrations stiffer by their likely error. Most of that change comes from the vibrations, the lowest of which is at 41 cm⁻¹. So stiffened, the largest longitudinal d would be 7.6 pC/N and the largest shear coefficient would be 38.7 pC/N. A plate's largest voltage coefficient g is less sensitive, and is 81.2 mV m/N in size, with the field along (x, y, z) = (0.16, 0.63, 0.76). The hydrostatic coefficient, which is the polarisation that an equal pressure on all sides gives, is less sensitive, and is 1.3 pC/N in size. For a field along the polar axis, in whichever sense gives the larger result, the least of the three principal strain coefficients is −1.2 pC/N.", "Those oversensitive figures came out as follows: the largest longitudinal d 10.3 pC/N and the largest shear coefficient 53.5 pC/N."]}, "run_times": {"this_property": ["r²SCAN DFPT Γ-point phonons, permittivity and Born charges with their ground state (11 atoms, 288 k-points, further k-points of its own for the field's response): 2.2 min on 16 vCPUs (Intel Xeon).", "r²SCAN single point with Berry-phase polarisation, 9 runs (11 atoms, 9×9×9 k-mesh): 15 to 41 s each on 16 vCPUs (Intel Xeon), summing to 3.9 min.", "Together these used 98 vCPU-minutes."]}}